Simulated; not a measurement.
{"title": "A matched pair for the selective deposition of Ga₂O₃: GaMe₃, with aniline as the inhibitor, on Mo(110) and on HfO₂", "precursor": "GaMe₃ [trimethylgallium]", "inhibitor": "aniline", "co-reactant": "H₂O [water]", "series": ["Selective deposition: each precursor, after aniline, on two surfaces. The first is bare Mo(110), and the second is amorphous HfO₂ with 6.7 OH per nm²"], "method": "Plane-wave PAW DFT, on periodic slabs. Learned potentials quenched any glass and proposed the poses and paths, and r²SCAN+rVV10 refined the lowest, so it gives the structures, bond lengths and charges. The other functionals' energies are single points on those structures, with hybrids only where the slab has a gap. A lower pose or path may exist, and only a few sorts of first reaction were searched. On a layer those were up to three sorts at what is left of the surface, and one attack on the inhibitor.", "known_errors": "Such calculations failed our test of whether they predict a measured selectivity. A kinetic rule, which we fixed beforehand, turned their energies into a call of growth on one surface, on the other, or with no selectivity. It was right for 22 of 50 published cases (44%), where always saying “no selectivity” is right for 25. Of the 25 selective cases it got 6 and had 3 backwards, and it called 9 of the other 25 selective. Where all the functionals agreed it was right for 19 of 38. On 24 further cases it got 11, as does that same guess. This tests the slabs, the energies and that rule together, and says nothing of any one energy's accuracy. The simpler comparisons of rates that are given here weren't tested themselves, and neither they nor the methods' agreement should be read as a forecast of whether or where a film grows. Each surface is one small, ideal patch, which is taken to stay as it is. A rate is that of the most reactive site that was found, however scarce, so a face with few such sites can seem as reactive as one with many. Steps, grain boundaries, dirt, later reactions, the precursor's decomposition in the gas and the growth of nuclei are left out, so a ratio of first steps' rates isn't a film's selectivity. This method's transition states missed our check against measurements: r²SCAN+rVV10 put 18 of 19, mostly of small molecules on silicon and metals, lower against the gas than experiments do, and was off by 0.38 eV on average (76% of their mean size, or 3.7 decades in a rate at 250 °C), and rev-vdW-DF2 by 0.30 eV (59%). A second check judged r²SCAN+rVV10's mean errors by pass marks that we fixed beforehand. Its measurements are mostly of small molecules, and its desorptions mostly of weakly bound ones, near 200 K. The 55 free-energy barriers to desorption from metals were 22% off, mostly too high, which passes, but is no better than guessing one value for all (rev-vdW-DF2 was 30% off, mostly too low, and misses). Without Au and Ag r²SCAN+rVV10's error is 32%, which would miss. The 31 on bare oxides and graphite were 18% off, which passes (rev-vdW-DF2 was 29% off, and misses). The 20 prefactors of desorption were 1.5 decades off, mostly too high, which only just passes, but is no better than guessing one value for all. The 16 free-energy barriers to a first reaction on metals were 26% off, mostly too low, which misses (rev-vdW-DF2 was 26% off, mostly too low, and misses). The 14 free-energy barriers to a layer's decomposition on metals were 51% off, mostly too high, which misses, and is no better than guessing one value for all (rev-vdW-DF2 was 50% off, and misses). The worst was four times too high, in a perfect layer that left its fragments no free site, and 3 more layers gave no value. The 10 chances that a precursor reacts at a collision were 4.2 decades off, too high in 8, which misses, and is no better than guessing one value for all (rev-vdW-DF2 was 4.0 decades off, too high in 8, and misses). About half of those references are our estimates from the dose that saturates a face, whereas the calculation is for its best site. The 12 chances that H₂ or CH₄ reacts at a collision with a metal were 1.6 decades off, too high in 12, which passes (rev-vdW-DF2 was 1.0 decades off, too high in 10, and passes). The 43 full layers' densities were 27% off, which misses. On metals the outcome was right for 42 of 43 molecules that react on heating, and 18 of 27 that leave whole, which misses. Another 5 of its slowest cases hadn't ended. No rate was checked for a precursor of Mo, Ru or Hf, on a native oxide, or for any precursor on a layer.", "definitions": "Energies are electronic ones, in eV, with no zero-point term. A binding energy, a top and a reaction energy count from the surface and the molecule apart, and are negative where they lie lower. A reaction's top is its highest saddle, or what stands in for one, and its products may lie higher still. Its barrier is that top above the whole molecule's bound state, as it's given. No barrier was searched between that state and the gas or a path's start, so the desorption barrier is taken as the binding's size. A reaction's values are those of the site where its path was followed, and its product may lie lower at another. A table of the fastest reaction's rates takes each method's own fastest at each temperature. But on a layer each reaction's way in from the gas was followed too, and gives the top where it's the harder step. A layer's loss counts from the intact layer, with any co-reactant apart. It's that of one of the better-held molecules, so a weaker one may go sooner, and the last ones later. A method that has no value for it is given r²SCAN+rVV10's in the fates. Those and the uptakes are a freshly dosed layer's, before any co-reactant. A star marks what is bound to the surface, and ·H a molecule or ligand that has taken up a hydrogen.", "rates": {"about": "Rates are by transition-state theory, from each named method's energies on r²SCAN+rVV10's structures, with a value for each temperature. The spread is the range of the methods' logarithms. rev-vdW-DF2 and optB88-vdW are close kin, so their agreement shows little. Gases are ideal, with their translation, rigid rotation, symmetry number and spin. Calculated vibrations are r²SCAN+rVV10's harmonic ones, of the whole molecule and of the surface's light atoms that it engages. A small imaginary one counts as real, and any under 50 cm⁻¹ is raised to that. Estimated vibrations come from a rule of ours, which turns a gas's rigid motions into soft vibrations and is fitted to calculated ones, so their prefactors are only typical ones. On 919 calculated states, most of them outside that fit, it misses the free energy's thermal part by 12% on average (about 13-fold in a rate at 280 °C), and by far more with bulky ligands, so it's shifted to match a like calculated state where there is one. For a bulky precursor that is bonded or reacting on an insulator's layer, that shift instead comes from fits of ours to how tightly its structure is held, made on about 4,000 calculated states. With each face left out in turn, they miss those states' thermal part by 5% on average (about threefold in a rate at 250 °C). They're less sure in the most crowded states, and at a top that is no saddle. On a conductor's layer the same fits are used, and are less sure, since they were made on insulators. They're corrected there by half of their mean miss on the clean face, for that precursor or else for others. Every site is taken to cover 0.2 nm², to match the calculated one, to ignore its neighbours and to trap each molecule that strikes it while it's empty. Desorption follows from that by detailed balance. “At once” marks a constant over kT/h, about 10¹³ s⁻¹, where this theory fails and no spread is given. A reaction's rate is how fast an unreacted site is converted for good, if that were its only reaction. A product can fall back until its by-product leaves, or until a further step uses it up, which is assumed to take a second. Only the time that a site spends unreacted is counted, so a rate can exceed that step's. A reaction with no barrier, whose product lies below the bound molecule, is taken straight from the gas, with no wait as that molecule, so its rate is an upper limit. A layer's group that leaves as a molecule counts as lost only once it's in the gas. An H atom that splits off an arriving molecule on a metal is assumed not to return. The rate includes the wait for a molecule, so it can't exceed the collisions, and methods that all reach that limit may still differ on the barrier. Tunnelling, other conformers and a weakly bound molecule's free gliding are left out, so the spread isn't the whole error. These are single steps on an ideal face, and not rates of growth.", "celsius": [150, 250, 350], "pressures_Pa": {"precursor": 10, "inhibitor": 100, "co-reactant": 100}}, "surfaces": {"Mo(110)": {"is": "bare Mo(110)", "work_function_eV": {"r²SCAN+rVV10": 4.74}}, "HfO₂": {"is": "amorphous HfO₂ with 6.7 OH per nm²", "note": "This is one patch of 1.2 nm² of one glass, whose sites differ from each other and from other patches'.", "slab's_band_edges_from_the_vacuum_eV": {"r²SCAN+rVV10": {"highest_filled": -5.69, "lowest_empty": -1.4}, "HSE06-D3(BJ)": {"highest_filled": -6.39, "lowest_empty": -1.07}}}}, "precursor_on_the_clean_surfaces": {"Mo(110)": {"cell": "1.12 nm², 64 atoms before the gas, 3×3 k-points and 510 eV", "doubts": ["Some of these results are doubtful; see the notes after them."], "whole_molecule": {"held_by": "3 bonds between its Ga and the face's Mo and 3 bonds between its C and the face's Mo", "shortest_distances_Å": {"its Ga to the face's Mo": 2.7, "its C to the face's Mo": 2.58}, "its_most_stretched_bond": "Ga–C, by 4%", "bader_charge_of_the_bound_molecule_e": -0.54, "binding_energy_eV": {"r²SCAN+rVV10": -1.99, "rev-vdW-DF2": -1.65, "optB88-vdW": -1.59, "spread": "0.40 eV (20%)"}, "vibrations": "calculated", "desorption": {"log10_prefactor_per_second_at_250_C": 19.2, "log10_rate_constant_per_second": {"r²SCAN+rVV10": [-4.3, 0.2, 3.2], "rev-vdW-DF2": [-0.3, 3.5, 6.0], "optB88-vdW": [0.5, 4.1, 6.5], "spread": [4.8, 3.9, 3.3]}}}, "fastest_reaction_by_r²SCAN+rVV10_at_250_C": {"equation": "GaMe₃ → GaMe₂* + Me*", "doubts": ["Some of these results are doubtful; see the notes after them."], "sort": "scission of its Ga–Me bond", "bader_charge_of_the_gas's_atoms_at_its_end_e": -0.86, "reaction_energy_eV": {"r²SCAN+rVV10": -2.89, "rev-vdW-DF2": -2.57, "optB88-vdW": -2.48, "spread": "0.41 eV (14%)"}, "vibrations": "calculated", "notes_on_the_results": {"doubts": ["No barrier was found on the path to its product, so its rate is an upper limit."]}}, "log10_rate_of_the_fastest_reaction_per_site_per_second": {"r²SCAN+rVV10": [4.4, 4.3, 4.3], "rev-vdW-DF2": [4.4, 4.3, 4.3], "optB88-vdW": [4.4, 4.3, 4.3], "spread": [0.0, 0.0, 0.0]}, "other_reactions": [{"equation": "GaMe₃ → C₃H₈Ga* + H*, by C–H scission", "r²SCAN+rVV10": {"reaction_energy_eV": -2.44}}], "notes_on_the_results": {"doubts": ["The search for poses also met a reacted state (GaMe₃ → GaCH₃* + CH₃* + CH₃*) at about -3.8 eV in r²SCAN+rVV10, below the bound molecule and every product on the surface that is given. No path to it is given, so the molecule may be held more firmly than these values and rates suggest."]}}, "HfO₂": {"cell": "1.19 nm², 105 atoms before the gas, 1×1 k-points and 540 eV", "whole_molecule": {"held_by": "1 bond between its Ga and the face's O", "shortest_distances_Å": {"its Ga to the face's O": 2.06}, "bader_charge_of_the_bound_molecule_e": -0.07, "binding_energy_eV": {"r²SCAN+rVV10": -1.16, "rev-vdW-DF2": -0.89, "optB88-vdW": -1.04, "HSE06-D3(BJ)": -1.23, "ωB97M-V": -1.13, "spread": "0.34 eV (29%)"}, "vibrations": "calculated", "desorption": {"log10_prefactor_per_second_at_250_C": 18.1, "log10_rate_constant_per_second": {"r²SCAN+rVV10": [5.4, 7.8, 9.4], "rev-vdW-DF2": [8.7, 10.5, 11.7], "optB88-vdW": [6.8, 9.0, 10.4], "HSE06-D3(BJ)": [4.5, 7.1, 8.9], "ωB97M-V": [5.8, 8.2, 9.7], "spread": [4.2, 3.4, 2.8]}}}, "fastest_reaction_by_r²SCAN+rVV10_at_250_C": {"equation": "O–H* + GaMe₃ → O–GaMe₂* + CH₄", "sort": "exchange of its Me with the face's O–H", "lengths_at_its_top_Å": {"O–H, parting": 1.25, "Ga–C, parting": 2.21, "H–C, forming": 1.38, "Ga–O, forming": 1.93}, "barrier_eV": {"r²SCAN+rVV10": 0.51, "rev-vdW-DF2": 0.45, "optB88-vdW": 0.53, "HSE06-D3(BJ)": 0.64, "ωB97M-V": 0.75, "spread": "0.30 eV (59%)"}, "top_eV": {"r²SCAN+rVV10": -0.65, "rev-vdW-DF2": -0.43, "optB88-vdW": -0.51, "HSE06-D3(BJ)": -0.59, "ωB97M-V": -0.38, "spread": "0.27 eV (42%)"}, "reaction_energy_with_the_by_product_in_the_gas_eV": {"r²SCAN+rVV10": -2.2, "rev-vdW-DF2": -1.94, "optB88-vdW": -2.05, "HSE06-D3(BJ)": -2.19, "ωB97M-V": -2.09, "spread": "0.26 eV (12%)"}, "desorption_barrier_of_the_by_product_eV": {"r²SCAN+rVV10": 0.21, "rev-vdW-DF2": 0.19, "optB88-vdW": 0.26, "HSE06-D3(BJ)": 0.27, "ωB97M-V": 0.22, "spread": "0.08 eV (38%)"}, "vibrations": "calculated", "log10_prefactor_per_second_at_250_C": 12.1}, "log10_rate_of_the_fastest_reaction_per_site_per_second": {"r²SCAN+rVV10": [4.4, 4.2, 3.5], "rev-vdW-DF2": [3.5, 2.5, 1.8], "optB88-vdW": [4.2, 3.3, 2.5], "HSE06-D3(BJ)": [4.3, 3.9, 3.1], "ωB97M-V": [2.9, 2.0, 1.4], "spread": [2.2, 2.1]}, "other_reactions": [{"equation": "GaMe₃ → GaMe₂* + Me*", "r²SCAN+rVV10": {"reaction_energy_eV": -0.9}, "notes_on_the_results": {"doubts": ["At 250 °C its product mostly falls back."]}}]}}, "inhibitor_on_the_clean_surfaces": {"Mo(110)": {"cell": "1.12 nm², 64 atoms before the gas, 3×3 k-points and 510 eV", "whole_molecule": {"held_by": "10 bonds between its C and the face's Mo and 1 bond between its N and the face's Mo", "shortest_distances_Å": {"its C to the face's Mo": 2.2, "its N to the face's Mo": 2.3}, "its_most_stretched_bond": "C–C, by 5%", "bader_charge_of_the_bound_molecule_e": -0.97, "binding_energy_eV": {"r²SCAN+rVV10": -3.47, "rev-vdW-DF2": -3.16, "optB88-vdW": -2.94, "spread": "0.53 eV (15%)"}, "vibrations": "calculated", "desorption": {"log10_prefactor_per_second_at_250_C": 19.2, "log10_rate_constant_per_second": {"r²SCAN+rVV10": [-22.3, -14.3, -9.0], "rev-vdW-DF2": [-18.6, -11.3, -6.4], "optB88-vdW": [-16.0, -9.2, -4.7], "spread": [6.3, 5.1, 4.3]}}}, "fastest_reaction_by_r²SCAN+rVV10_at_250_C": {"equation": "aniline → NHPh* + H*, by N–H scission", "doubts": ["Some of these results are doubtful; see the notes after them."], "sort": "scission of its N–H bond", "lengths_at_its_top_Å": {"N–H, parting": 1.4}, "bader_charge_of_the_gas's_atoms_at_its_end_e": -1.69, "barrier_eV": {"r²SCAN+rVV10": 0.92, "rev-vdW-DF2": 0.9, "optB88-vdW": 0.92, "spread": "0.02 eV (2%)"}, "top_eV": {"r²SCAN+rVV10": -2.55, "rev-vdW-DF2": -2.26, "optB88-vdW": -2.02, "spread": "0.53 eV (21%)"}, "reaction_energy_eV": {"r²SCAN+rVV10": -3.72, "rev-vdW-DF2": -3.34, "optB88-vdW": -3.16, "spread": "0.56 eV (15%)"}, "vibrations": "calculated", "log10_prefactor_per_second_at_250_C": 13.4, "notes_on_the_results": {"doubts": ["By r²SCAN+rVV10 at 250 °C its H could return within a second, so its rate holds only if that H is carried off.", "Its reaction energy is that of a lower form of the product, to which no way was calculated."]}}, "log10_rate_of_the_fastest_reaction_per_site_per_second": {"r²SCAN+rVV10": [4.4, 5.3, 5.3], "rev-vdW-DF2": [4.6, 5.3, 5.3], "optB88-vdW": [4.4, 5.3, 5.3], "spread": [0.2, 0.0, 0.0]}, "other_reactions": [{"equation": "aniline → C₆H₆N* + H*, by C–H scission", "r²SCAN+rVV10": {"reaction_energy_eV": -3.48}}]}, "HfO₂": {"cell": "1.19 nm², 105 atoms before the gas, 1×1 k-points and 540 eV", "whole_molecule": {"held_by": "1 bond between its N and the face's Hf and 1 hydrogen bond between its H and the face's O", "shortest_distances_Å": {"its N to the face's Hf": 2.45, "its H to the face's O": 1.93}, "bader_charge_of_the_bound_molecule_e": 0.05, "binding_energy_eV": {"r²SCAN+rVV10": -1.4, "rev-vdW-DF2": -1.18, "optB88-vdW": -1.42, "HSE06-D3(BJ)": -1.54}, "vibrations": "calculated", "desorption": {"log10_prefactor_per_second_at_250_C": 18.3, "log10_rate_constant_per_second": {"r²SCAN+rVV10": [3.1, 6.0, 8.0], "rev-vdW-DF2": [5.7, 8.1, 9.7], "optB88-vdW": [2.8, 5.8, 7.8], "HSE06-D3(BJ)": [1.4, 4.7, 6.9], "ωB97M-V": [1.9, 5.1, 7.2], "spread": [4.3, 3.4, 2.8]}}}, "fastest_reaction_by_r²SCAN+rVV10_at_250_C": {"equation": "OH* + aniline → NHPh* + H₂O", "sort": "condensation of its N–H with the face's O–H group", "lengths_at_its_top_Å": {"N–H, parting": 1.44, "H–O, forming": 1.11, "Hf–N, forming": 2.28}, "barrier_eV": {"r²SCAN+rVV10": 1.07, "rev-vdW-DF2": 1.0, "optB88-vdW": 1.08, "HSE06-D3(BJ)": 1.08, "ωB97M-V": 1.2, "spread": "0.20 eV (19%)"}, "top_eV": {"r²SCAN+rVV10": -0.33, "rev-vdW-DF2": -0.18, "optB88-vdW": -0.34, "HSE06-D3(BJ)": -0.45, "ωB97M-V": -0.29, "spread": "0.27 eV (82%)"}, "reaction_energy_with_the_by_product_in_the_gas_eV": {"r²SCAN+rVV10": 0.28, "rev-vdW-DF2": 0.39, "optB88-vdW": 0.29, "HSE06-D3(BJ)": 0.1, "ωB97M-V": 0.25, "spread": "0.29 eV (104%)"}, "desorption_barrier_of_the_by_product_eV": {"r²SCAN+rVV10": 0.63, "rev-vdW-DF2": 0.58, "optB88-vdW": 0.65, "HSE06-D3(BJ)": 0.58, "ωB97M-V": 0.6, "spread": "0.07 eV (11%)"}, "vibrations": "calculated", "log10_prefactor_per_second_at_250_C": 13.2}, "log10_rate_of_the_fastest_reaction_per_site_per_second": {"rev-vdW-DF2": [-0.7, 0.3, 0.8], "optB88-vdW": [-1.9, 1.1], "HSE06-D3(BJ)": [-0.9, 2.4, 3.2], "ωB97M-V": [-2.3, 1.2, 2.0]}, "other_reactions": [{"equation": "aniline → aniline*, which only swaps a proton with the face", "doubts": ["Some of these results are doubtful; see the notes after them."], "r²SCAN+rVV10": {"reaction_energy_eV": -1.37}, "notes_on_the_results": {"doubts": ["At 250 °C its product mostly falls back.", "Its saddle is very loose, or another motion's.", "Bonds other than its own changed too, and the energies include that.", "Its product is the whole molecule again, so its energy is no scission's, and its rate is only that of the swap."]}}]}}, "inhibitor_layers": {"Mo(110)": {"form": "a layer of C₆H₆N from aniline, held by N–Mo and C–Mo bonds (aniline → C₆H₆N* + ½ H₂)", "molecules_in_the_cell": 4, "molecules_per_nm2": 2.6, "height_Å": 2.8, "bonds_to_the_face": {"N–Mo": {"for_each_molecule": 2.2, "mean_Å": 2.29}, "C–Mo": {"for_each_molecule": 9.5, "mean_Å": 2.43}}, "share_of_the_face_hidden_from_above": 0.93, "widest_opening_from_above_Å": 1.1, "widest_opening_with_one_missing_Å": 4.7, "energy_of_adding_the_first_eV": {"r²SCAN+rVV10": -3.3, "rev-vdW-DF2": -3.06, "optB88-vdW": -2.84, "spread": "0.46 eV (14%)"}, "loss_by_H₂O": {"equation": "C₆H₆N* + H₂O → aniline + OH*", "doubts": ["Some of these results are doubtful; see the notes after them."], "top_eV": {"r²SCAN+rVV10": 0.91, "rev-vdW-DF2": 1.06, "optB88-vdW": 1.07, "spread": "0.16 eV (18%)"}, "note": "In r²SCAN+rVV10 its top is crossed far faster than this, and the rate is set by the escape of what leaves.", "reaction_energy_with_the_by_product_adsorbed_eV": {"r²SCAN+rVV10": 0.42, "rev-vdW-DF2": 0.57, "optB88-vdW": 0.59, "spread": "0.17 eV (40%)"}, "reaction_energy_with_the_by_product_in_the_gas_eV": {"r²SCAN+rVV10": 2.07, "rev-vdW-DF2": 1.86, "optB88-vdW": 1.59, "spread": "0.48 eV (23%)"}, "the_same_with_the_product_settled_to_a_lower_form_which_the_rates_do_not_use_eV": {"r²SCAN+rVV10": 1.45, "rev-vdW-DF2": 1.27, "optB88-vdW": 1.01, "spread": "0.44 eV (30%)"}, "vibrations": "calculated", "notes_on_the_results": {"doubts": ["The layer is crowded, in that its weakest molecule gains 0.5 eV less than a lone one in r²SCAN+rVV10. Any one molecule's loss can relieve that, so a fast loss may only thin the layer."]}}}, "HfO₂": {"form": "a layer of C₆H₆N from aniline, held by N–Hf bonds, in place of some of the face's OH (aniline + OH* → C₆H₆N* + H₂O)", "molecules_in_the_cell": 5, "molecules_per_nm2": 4.2, "height_Å": 4.2, "bonds_to_the_face": {"N–Hf": {"for_each_molecule": 1.6, "mean_Å": 2.26}}, "share_of_the_face_hidden_from_above": 0.95, "widest_opening_from_above_Å": 1.2, "widest_opening_with_one_missing_Å": 2.3, "face's_protons_left_in_the_cell": {"O–H": 3}, "energy_of_adding_the_first_eV": {"r²SCAN+rVV10": 0.23, "rev-vdW-DF2": 0.34, "optB88-vdW": 0.24, "HSE06-D3(BJ)": 0.04, "ωB97M-V": 0.19, "spread": "0.30 eV (130%)"}, "loss_by_heat": {"equation": "C₆H₆N* + H* → aniline", "doubts": ["Some of these results are doubtful; see the notes after them."], "top_eV": {"r²SCAN+rVV10": 0.67, "rev-vdW-DF2": 0.63, "optB88-vdW": 0.62, "HSE06-D3(BJ)": 0.66, "ωB97M-V": 0.67, "spread": "0.05 eV (7%)"}, "reaction_energy_with_the_by_product_in_the_gas_eV": {"r²SCAN+rVV10": 1.11, "rev-vdW-DF2": 0.84, "optB88-vdW": 1.06, "HSE06-D3(BJ)": 1.26, "ωB97M-V": 1.13, "spread": "0.42 eV (38%)"}, "vibrations": "calculated and estimated", "log10_rate_per_molecule_per_second": {"r²SCAN+rVV10": [4.8, 6.9], "rev-vdW-DF2": [4.3, 6.7, 8.0], "optB88-vdW": [0.9, 4.2, 6.4], "HSE06-D3(BJ)": [0.2, 3.6, 5.9], "ωB97M-V": [0.3, 3.7, 6.0]}, "notes_on_the_results": {"doubts": ["A stretch of its way has no located saddle, and a higher one may lie there.", "Its top has no imaginary vibration among the atoms that were moved, so it's very flat, or needs more of the face to move.", "The layer is crowded, in that its weakest molecule gains 0.5 eV less than a lone one in r²SCAN+rVV10. Any one molecule's loss can relieve that, so a fast loss may only thin the layer."]}}, "loss_by_H₂O": {"equation": "C₆H₆N* + H₂O → aniline + OH*", "doubts": ["Some of these results are doubtful; see the notes after them."], "top_eV": {"r²SCAN+rVV10": -0.38, "rev-vdW-DF2": -0.27, "optB88-vdW": -0.34, "HSE06-D3(BJ)": -0.22, "ωB97M-V": -0.27, "spread": "0.16 eV (42%)"}, "reaction_energy_with_the_by_product_in_the_gas_eV": {"r²SCAN+rVV10": -0.2, "rev-vdW-DF2": -0.23, "optB88-vdW": -0.03, "HSE06-D3(BJ)": 0.04, "ωB97M-V": -0.04, "spread": "0.27 eV (135%)"}, "vibrations": "calculated", "notes_on_the_results": {"doubts": ["A stretch of its way has no located saddle, and a higher one may lie there.", "One of its bonds parts where no saddle was located, so its saddle is that of another stage.", "The layer is crowded, in that its weakest molecule gains 0.5 eV less than a lone one in r²SCAN+rVV10. Any one molecule's loss can relieve that, so a fast loss may only thin the layer."]}}, "notes_on_the_results": {"doubts": ["At 200 °C, with the inhibitor at 100 Pa and what it gives off at 0.1 Pa, this layer's free energy is about 1.2 eV a cell above that of the clean face, by r²SCAN+rVV10 and a lone molecule's thermal terms. So it would fill only with more of the inhibitor, or less of that gas."]}}}, "precursor_on_a_full_layer": {"Mo(110)": {"cell": "1.54 nm², with 140 atoms in the slab and its layer, 2×2 k-points and a cutoff of 510 eV", "whole_molecule": {"held_by": "no bond or hydrogen bond, going by distances", "shortest_distances_Å": {"its Ga to an inhibitor's C": 2.69}, "height_of_its_Ga_above_the_undisturbed_layer's_highest_heavy_atom_Å": 2.5, "bader_charge_of_the_bound_molecule_e": -0.05, "binding_energy_eV": {"r²SCAN+rVV10": -0.71, "rev-vdW-DF2": -0.6, "optB88-vdW": -0.76, "spread": "0.16 eV (23%)"}, "vibrations": "estimated", "desorption": {"log10_prefactor_per_second_at_250_C": 16.1, "log10_rate_constant_per_second": {"r²SCAN+rVV10": [9.0, 10.3, 11.2], "rev-vdW-DF2": [10.3, 11.4, 12.2], "optB88-vdW": [8.4, 9.9, 10.9], "spread": [1.9]}}}, "fastest_reaction_by_r²SCAN+rVV10_at_250_C": {"equation": "[C₆H₅N]H* + GaMe₃ → [C₆H₅N]GaMe₂* + CH₄, where the inhibitor's group is in square brackets", "sort": "an attack at the inhibitor's own N–H", "lengths_at_its_top_Å": {"N–H, parting": 1.36, "Ga–C, parting": 2.24, "H–C, forming": 1.45, "Ga–N, forming": 2.08}, "barrier_eV": {"rev-vdW-DF2": 1.54, "optB88-vdW": 1.6}, "top_eV": {"r²SCAN+rVV10": 0.79, "rev-vdW-DF2": 0.94, "optB88-vdW": 0.84, "spread": "0.15 eV (19%)"}, "reaction_energy_with_the_by_product_in_the_gas_eV": {"r²SCAN+rVV10": -0.67, "rev-vdW-DF2": -0.56, "optB88-vdW": -0.67, "spread": "0.11 eV (16%)"}, "desorption_barrier_of_the_by_product_eV": {"r²SCAN+rVV10": 0.17, "rev-vdW-DF2": 0.15, "optB88-vdW": 0.2, "spread": "0.05 eV (29%)"}, "vibrations": "estimated", "log10_prefactor_per_second_at_250_C": 9.8}, "log10_rate_of_the_fastest_reaction_per_site_per_second": {"r²SCAN+rVV10": [-10.7, -9.1, -8.0], "rev-vdW-DF2": [-12.5, -10.6, -9.2], "optB88-vdW": [-11.3, -9.6, -8.4], "spread": [1.8, 1.2]}, "other_reactions": [{"equation": "GaMe₃ → GaMe₂* + Me*", "doubts": ["Some of these results are doubtful; see the notes after them."], "r²SCAN+rVV10": {"reaction_energy_eV": 0.39}, "notes_on_the_results": {"doubts": ["At 250 °C its product mostly falls back.", "Its saddle wasn't followed down to the reactants and the products.", "The search moved inhibitors by up to 5.1 Å across the face, and the energies include that. No barrier to those moves was calculated, so the layer may block more than this shows."]}}, {"equation": "GaMe₃ → C₃H₈Ga* + H*, by C–H scission", "doubts": ["Some of these results are doubtful; see the notes after them."], "r²SCAN+rVV10": {"top_eV": 1.31, "reaction_energy_eV": -0.39}, "notes_on_the_results": {"doubts": ["The search moved inhibitors by up to 2.4 Å across the face, and the energies include that. No barrier to those moves was calculated, so the layer may block more than this shows."]}}]}, "HfO₂": {"note": "These take the layer as given, though r²SCAN+rVV10 doesn't show it to stay at 150 or 250 or 350 °C.", "cell": "1.19 nm², with 160 atoms in the slab and its layer, 1×1 k-points and a cutoff of 540 eV", "not_searched": ["The clean face's reaction GaMe₃ → GaMe₂* + Me* wasn't searched here."], "whole_molecule": {"held_by": "no bond or hydrogen bond, going by distances", "shortest_distances_Å": {"its Ga to an inhibitor's C": 2.81}, "height_of_its_Ga_above_the_undisturbed_layer's_highest_heavy_atom_Å": -0.2, "bader_charge_of_the_bound_molecule_e": -0.04, "binding_energy_eV": {"r²SCAN+rVV10": -0.57, "rev-vdW-DF2": -0.45, "optB88-vdW": -0.64, "HSE06-D3(BJ)": -0.58, "ωB97M-V": -0.63, "spread": "0.19 eV (33%)"}, "vibrations": "estimated", "desorption": {"log10_prefactor_per_second_at_250_C": 16.1, "log10_rate_constant_per_second": {"r²SCAN+rVV10": [10.7, 11.7, 12.4], "rev-vdW-DF2": [12.0, 12.8, "at once"], "optB88-vdW": [9.8, 11.0, 11.8], "HSE06-D3(BJ)": [10.5, 11.6, 12.3], "ωB97M-V": [9.9, 11.1, 11.9], "spread": [2.2, 1.8, null]}}}, "fastest_reaction_by_r²SCAN+rVV10_at_250_C": {"equation": "O–H* + GaMe₃ → O–GaMe₂* + CH₄", "sort": "exchange of its Me with the face's O–H", "lengths_at_its_top_Å": {"Ga–C, parting": 2.16, "H–C, forming": 1.35, "Ga–O, forming": 2.03}, "barrier_eV": {"r²SCAN+rVV10": 1.27, "rev-vdW-DF2": 1.48, "optB88-vdW": 1.43, "HSE06-D3(BJ)": 1.41, "ωB97M-V": 1.33, "spread": "0.21 eV (17%)"}, "top_eV": {"r²SCAN+rVV10": 0.71, "rev-vdW-DF2": 1.02, "optB88-vdW": 0.79, "HSE06-D3(BJ)": 0.83, "ωB97M-V": 0.7, "spread": "0.32 eV (45%)"}, "reaction_energy_with_the_by_product_in_the_gas_eV": {"r²SCAN+rVV10": -1.08, "rev-vdW-DF2": -0.76, "optB88-vdW": -0.97, "HSE06-D3(BJ)": -1.0, "ωB97M-V": -1.2, "spread": "0.44 eV (41%)"}, "desorption_barrier_of_the_by_product_eV": {"r²SCAN+rVV10": 0.14, "rev-vdW-DF2": 0.12, "optB88-vdW": 0.18, "HSE06-D3(BJ)": 0.15, "ωB97M-V": 0.16, "spread": "0.06 eV (43%)"}, "vibrations": "calculated and estimated", "log10_prefactor_per_second_at_250_C": 8.0}, "log10_rate_of_the_fastest_reaction_per_site_per_second": {"r²SCAN+rVV10": [-12.6, -10.9, -9.8], "rev-vdW-DF2": [-16.3, -14.0, -12.3], "optB88-vdW": [-13.5, -11.7, -10.4], "HSE06-D3(BJ)": [-14.0, -12.1, -10.8], "ωB97M-V": [-12.5, -10.9, -9.7], "spread": [3.8, 3.1, 2.6]}}}, "precursor_on_a_layer_with_one_molecule_missing": {"Mo(110)": {"cell": "1.54 nm², with 127 atoms in the slab and its layer, 2×2 k-points and a cutoff of 510 eV", "not_searched": ["No further reaction was searched, since in the learned potential the precursor reacts freely with the face itself."], "whole_molecule": {"held_by": "bonding of its Ga to the face's Mo and bonding of its C to the face's Mo", "shortest_distances_Å": {"its Ga to the face's Mo": 2.7}, "height_of_its_Ga_above_the_undisturbed_layer's_highest_heavy_atom_Å": -0.1, "bader_charge_of_the_bound_molecule_e": -0.69, "binding_energy_eV": {"r²SCAN+rVV10": -1.98, "rev-vdW-DF2": -1.65, "optB88-vdW": -1.65, "spread": "0.33 eV (17%)"}, "vibrations": "estimated", "desorption": {"log10_prefactor_per_second_at_250_C": 19.6, "log10_rate_constant_per_second": {"r²SCAN+rVV10": [-3.1, 4.2], "rev-vdW-DF2": [0.8, 4.4, 6.8], "optB88-vdW": [0.8, 4.4, 6.8]}}}, "fastest_reaction_by_r²SCAN+rVV10_at_250_C": {"equation": "GaMe₃ → its products* (Ga–C parted)", "doubts": ["Some of these results are doubtful; see the notes after them."], "sort": "the reaction of a pose as DFT relaxed it", "reaction_energy_eV": {"r²SCAN+rVV10": -2.4, "rev-vdW-DF2": -2.09, "optB88-vdW": -2.07, "spread": "0.33 eV (14%)"}, "vibrations": "estimated", "notes_on_the_results": {"doubts": ["No barrier was found on the path to its product, so its rate is an upper limit.", "That nothing hinders its way from the gas is the learned potential's finding alone."]}}, "log10_rate_of_the_fastest_reaction_per_site_per_second": {"r²SCAN+rVV10": [4.4, 4.3, 3.8], "rev-vdW-DF2": [4.4, 4.1, 1.6], "optB88-vdW": [4.4, 4.1]}}, "HfO₂": {"note": "These take the layer as given, though r²SCAN+rVV10 doesn't show it to stay at 150 or 250 or 350 °C.", "cell": "1.19 nm², with 149 atoms in the slab and its layer, 1×1 k-points and a cutoff of 540 eV", "not_searched": ["The clean face's reaction GaMe₃ → GaMe₂* + Me* wasn't searched here."], "whole_molecule": {"held_by": "no bond or hydrogen bond, going by distances", "shortest_distances_Å": {"its Ga to an inhibitor's H": 2.66}, "height_of_its_Ga_above_the_undisturbed_layer's_highest_heavy_atom_Å": -1.2, "bader_charge_of_the_bound_molecule_e": -0.01, "binding_energy_eV": {"r²SCAN+rVV10": -0.7, "rev-vdW-DF2": -0.56, "optB88-vdW": -0.8, "HSE06-D3(BJ)": -0.76, "ωB97M-V": -0.77, "spread": "0.24 eV (34%)"}, "vibrations": "estimated", "desorption": {"log10_prefactor_per_second_at_250_C": 16.1, "log10_rate_constant_per_second": {"r²SCAN+rVV10": [9.1, 10.5, 11.3], "rev-vdW-DF2": [10.7, 11.8, 12.5], "optB88-vdW": [7.8, 9.4, 10.5], "HSE06-D3(BJ)": [8.3, 9.8, 10.8], "ωB97M-V": [8.2, 9.8, 10.8], "spread": [2.9, 2.4, 2.0]}}}, "fastest_reaction_by_r²SCAN+rVV10_at_250_C": {"equation": "O–H* + GaMe₃ → O–GaMe₂* + CH₄", "sort": "exchange of its Me with the face's O–H", "lengths_at_its_top_Å": {"O–H, parting": 1.24, "Ga–C, parting": 2.18, "H–C, forming": 1.39, "Ga–O, forming": 2.04}, "barrier_eV": {"r²SCAN+rVV10": 0.44, "rev-vdW-DF2": 0.6, "optB88-vdW": 0.61, "HSE06-D3(BJ)": 0.57, "ωB97M-V": 0.59, "spread": "0.17 eV (39%)"}, "top_eV": {"r²SCAN+rVV10": -0.26, "rev-vdW-DF2": 0.03, "optB88-vdW": -0.2, "HSE06-D3(BJ)": -0.19, "ωB97M-V": -0.18, "spread": "0.29 eV (112%)"}, "reaction_energy_with_the_by_product_in_the_gas_eV": {"r²SCAN+rVV10": -1.89, "rev-vdW-DF2": -1.63, "optB88-vdW": -1.84, "HSE06-D3(BJ)": -1.89, "ωB97M-V": -1.93, "spread": "0.30 eV (16%)"}, "desorption_barrier_of_the_by_product_eV": {"r²SCAN+rVV10": 0.16, "rev-vdW-DF2": 0.15, "optB88-vdW": 0.22, "HSE06-D3(BJ)": 0.18, "ωB97M-V": 0.18, "spread": "0.07 eV (44%)"}, "vibrations": "calculated and estimated", "log10_prefactor_per_second_at_250_C": 8.6}, "log10_rate_of_the_fastest_reaction_per_site_per_second": {"r²SCAN+rVV10": [-0.3, -0.9], "rev-vdW-DF2": [-3.7, -3.7, -3.6], "optB88-vdW": [-1.0, -1.4], "HSE06-D3(BJ)": [-1.1, -1.8], "ωB97M-V": [-1.1, -1.6, -1.8]}}}, "comparison": {"about": "These are calculated steps on ideal slabs, and no forecast of whether or where a film grows, even where the methods agree. A rule that we built on such steps called 22 of 50 published cases of selective deposition rightly (44%), where always saying “no selectivity” gets 25. What follows comes from the same states as the rates above. The precursor's uptake is how often an empty site gains it for at least a second. Where the bound molecule stays that long, every collision is assumed to count, less any that a calculated saddle before that state turns back. Otherwise it's the collisions times the chance of its likeliest reaction that leaves its central atom there. It has a range where a product can fall back or carry that atom off, or where the whole molecule, if it ignored its neighbours, would fill most sites but leaves within a second, as the further step that uses that state up takes a second or no time. Where r²SCAN+rVV10 has a by-product leave within that second, its calculated exit is the further step, and gives no range. By our own criterion the inhibitor stays where a lone molecule takes the layer's form within 100 s at 100 Pa, and then can't return to the gas within a second. A form that loses an H to a metal, or an acidic one to a bare metallic nitride's N or a metal's adsorbed O (whose hop to the metal is assumed), stays instead unless it's over 0.2 eV uphill in free energy, with that H adsorbed or gone as H₂ at 0.1 Pa, and always where we lack the H's energy. The layer is then taken to be complete, unless heat removes one of its molecules, or takes one over the top of a scission on a metal (other than a β hydrogen's), within a second, which may only thin it, and the precursor then has no rate. Nor has it where a form that wouldn't last crosses such a top, or loses one of two fragments other than H, sooner than it returns to the gas. Otherwise, where no form stays the surface is taken to be clean, though a few molecules may still break there, and where only another form does, whose layer wasn't calculated, the precursor has no rate. A layer is full by our own cut-off on what a further molecule gains, and a missing molecule's site is as it was before the inhibitor came. Further bonds, cross-links and reactions of a molecule's leftover ligands are left out, and only a few sorts of loss were searched. A form that has given off a by-product is assumed not to return, though on a hydroxylated oxide it might, by taking a neighbouring OH's proton.", "the_inhibitor's_fate": {"Mo(110)": {"note": "These leave out its decomposition, which has no calculated rate.", "r²SCAN+rVV10": ["stays unless it decomposes", "stays unless it decomposes", "stays unless it decomposes"], "rev-vdW-DF2": ["stays unless it decomposes", "stays unless it decomposes", "stays unless it decomposes"], "optB88-vdW": ["stays unless it decomposes", "stays unless it decomposes", "stays unless it decomposes"]}, "HfO₂": {"r²SCAN+rVV10": ["thins or decomposes", "thins or decomposes", "thins or decomposes"], "rev-vdW-DF2": ["thins or decomposes", "thins or decomposes", "thins or decomposes"], "optB88-vdW": ["thins or decomposes", "thins or decomposes", "thins or decomposes"], "HSE06-D3(BJ)": ["thins or decomposes", "thins or decomposes", "thins or decomposes"], "ωB97M-V": ["reacts too slowly to stay", "thins or decomposes", "thins or decomposes"]}}, "log10_of_the_precursor's_uptake_on_Mo(110)_over_that_on_HfO₂": {"without the inhibitor": {"r²SCAN+rVV10": [0.0, 0.2, 0.8], "rev-vdW-DF2": [0.9, 1.8, 2.4], "optB88-vdW": [0.2, 1.0, 1.8], "spread": [0.9, 1.6, 1.6]}}, "at_250_C": {"the inhibitor": "By r²SCAN+rVV10, on Mo(110) the inhibitor stays unless it decomposes, and on HfO₂ it thins or decomposes. On Mo(110) no rate is given for the layer's loss by heat. On HfO₂ heat removes a better-held molecule of the layer in very roughly 10^-5 s (C₆H₆N* + H* → aniline, +1.1 eV). What that leaves can differ from the calculated gap. On HfO₂ H₂O removes a better-held molecule of the layer in very roughly 10^-4 s (C₆H₆N* + H₂O → aniline + OH*, -0.2 eV). What that leaves can differ from the calculated gap.", "without the inhibitor": "By r²SCAN+rVV10, on Mo(110) the precursor is taken up by reacting (GaMe₃ → GaMe₂* + Me*), at about 10^4 s⁻¹. On Mo(110) DFT didn't search for a barrier on the way to that path's start, so the rate may be too high. On HfO₂ the precursor is taken up by reacting (O–H* + GaMe₃ → O–GaMe₂* + CH₄), at about 10^4 s⁻¹. Its calculated uptake is within tenfold on the two by r²SCAN+rVV10, but at least tenfold faster on Mo(110) by rev-vdW-DF2 and optB88-vdW. It's over 1 s⁻¹ on both by all 3 methods."}}, "run_times": {"about": "Measured hours of all the calculations that this pair draws on, most of which other records share. A card is a GPU.", "programs": ["dft", "dft", "PET-MAD-S 1.6.0", "simple-dftd3 1.7"], "r²SCAN+rVV10": {"core_hours": 1280.23}, "rev-vdW-DF2": {"core_hours": 140.6}, "optB88-vdW": {"core_hours": 154.22}, "HSE06-D3(BJ)": {"core_hours": 159.23, "card_hours": 0.14}, "ωB97M-V": {"core_hours": 429.84, "card_hours": 0.29}, "searches, and other runs": {"core_hours": 571.27, "card_hours": 0.32}}}